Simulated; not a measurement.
{"formula": "Sb2OF8", "space_group": "C2/m", "property": "electric field gradients and quadrupole couplings", "method": {"name": "r²SCAN+rVV10", "program": "dft", "known_error": "In our tests on 74 crystals, 83 quadrupole couplings of various elements lay typically 10% from the measured ones, and within 25% four times in five, though small ones can be far off."}, "notes": ["The gradients are for atoms at rest. Vzz is the tensor's principal value of largest size. A coupling is the size of eQVzz/h, for the isotope's tabulated quadrupole moment Q (Stone, IAEA, INDC(NDS)-0833, 2021). A site's number counts its element's sites in the structure's order.", "Spin–orbit coupling is left out, which can move the gradients at and beside Sb. In our tests it moved some heavy elements' by next to nothing, and Bi's in Bi₂Se₃ by over half.", "The remaining notes are on the crystal's structure and ground state.", "The gap of a halide in r²SCAN+rVV10 is typically 25 to 35% too narrow, by our tests."], "caution": "Some of these results are doubtful; see the notes after them.", "values": {"sites": {"Sb": {"Vzz_1e21_V_per_m2": 19.8, "asymmetry": 0.82, "Vzz_axis": "along b (towards a neighbouring F)", "isotope": "121Sb", "quadrupole_coupling_size_MHz": 260, "highest_NQR_line_MHz": 70.9}, "O": {"Vzz_1e21_V_per_m2": 17.9, "asymmetry": 0.16, "isotope": "17O", "quadrupole_coupling_size_MHz": 11.1, "highest_NQR_line_MHz": 3.31}, "F1": {"Vzz_1e21_V_per_m2": 19.4, "asymmetry": 0.1}, "F2": {"Vzz_1e21_V_per_m2": 19.5, "asymmetry": 0.08}, "F3": {"Vzz_1e21_V_per_m2": 12.3, "asymmetry": 0.57}}}, "structure": {"cell": {"a": 10.249, "b": 6.409, "c": 5.73, "beta": 112.86}, "sites": [["Sb", "4i", 0.1839, 0, 0.0019], ["O", "2a", 0, 0, 0], ["F", "4i", 0.1328, 0, 0.6555], ["F", "4i", 0.282, 0, 0.3493], ["F", "8j", 0.1462, 0.3149, 0.998]], "relaxed_in": "r²SCAN+rVV10", "starting_structure": "a calculated one from the Alexandria database"}, "ground_state": {"method": "r²SCAN+rVV10", "program": "dft", "energy_above_hull_meV_per_atom": 77, "magnetic_order": "none"}, "notes_on_the_results": {"notes": ["By Löwdin's projections, Sb's p orbital along the axis of Vzz holds 0.50 electrons, and the two across it 0.50 each on average. These counts move charge from anions to cations, so they compare only between sites with like neighbours, and to about 0.03 electron. In our tests an imbalance of under 0.2 electron followed the gradient poorly.", "Where the asymmetry is near 1, Vzz's sign and axis say little.", "The remaining notes are on the crystal's structure and ground state.", "Another structure of this formula, one from the Materials Project in space group P2/c, whose strongest bonds, judged by their lengths, form chains, lies 18 meV per atom below the crystal."]}, "run_times": {"this_property": ["r²SCAN+rVV10 single point with electric field gradients (11 atoms, 216 k-points): 7 s on 16 vCPUs (Intel Xeon).", "r²SCAN+rVV10 single point (11 atoms, 216 k-points): 10 s on 16 vCPUs (Intel Xeon).", "Together these used 4.5 vCPU-minutes."]}}